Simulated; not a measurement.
{"formula": "Zr4InSiC2", "space_group": "P-6m2", "property": "optical response and colour of a metal", "method": {"name": "r²SCAN", "program": "dft", "known_error": "In our tests on 21 metals, its reflectance near 633 nm missed the measured one by 4 percentage points in the median, but by 19 to 28 in copper, TiN and AuAl₂, and in an earlier test by 38 in VN."}, "notes": ["The spectrum is that of independent particles, without local fields or spin–orbit coupling. The free electrons' damping isn't calculated, but taken as 0.1 eV. The transitions between bands are smeared by 0.1 eV, and their lifetimes, which would smooth peaks and dips, are left out.", "A reflectance is a flat surface's at normal incidence, and the colour is that of its mirror reflection in daylight. They and ε are means over polarisations. The film is free-standing and has that mean ε, and the sunlight is AM1.5G. The sphere is far smaller than the wavelength, and a value for a range is a mean over photon energy.", "The lowest plasmon is taken as the first energy at which ε₁ rises through zero with an ε₂ under 2, or under 5 if that zero is sharp. The strongest peak of energy loss can lie far higher. Over 8 eV ε₁ often grazes zero, so the plasmon can be many eV wide, and another zero could have counted. Its energy hasn't been tested against measurement."], "values": {"unscreened_plasma_energy_of_free_electrons_eV": 3.67, "least_unscreened_plasma_energy_over_polarisations_eV": 2.72, "polarisation_of_plasmon_and_onset": "across c", "lowest_plasmon_eV": 16.43, "interband_onset_eV": null, "reflectance_percent": {"450 nm": 44, "550 nm": 49, "633 nm": 52, "650 nm": 53}, "permittivity_at_633_nm": {"ε1": 0.56, "ε2": 18}, "interband_ε2": {"0.5 eV": 41, "0.75 eV": 29, "1 eV": 33, "1.25 eV": 26, "1.5 eV": 22, "2 eV": 17, "3 eV": 12, "5 eV": 9.4}, "colour_CIELAB": {"L*": 76, "a*": 1, "b*": 5, "C*": 5}, "sunlight_absorbed_by_an_opaque_piece_percent": 47, "daylight_through_a_10_nm_film_percent": 28, "width_of_hyperbolic_range_eV": 0.0, "absorption_of_a_small_sphere_in_water_um2_per_um3": {"400 to 700 nm": 16, "700 to 1350 nm": 5.3}, "mean_interband_ε2_from_800_to_2500_nm": 29}, "structure": {"cell": {"a": 3.346, "c": 14.292}, "sites": [["Zr", "2g", 0, 0, 0.3523], ["Zr", "2h", "1/3", "2/3", 0.176], ["In", "1a", 0, 0, 0], ["Si", "1d", "1/3", "2/3", 0.5], ["C", "2i", "2/3", "1/3", 0.2623]], "relaxed_in": "r²SCAN", "starting_structure": "a calculated one from the Open Quantum Materials Database"}, "ground_state": {"method": "r²SCAN", "program": "dft", "energy_above_hull_meV_per_atom": 105, "magnetic_order": "none"}, "notes_on_the_results": {"notes": ["The free electrons' plasma energy is 3.67 eV (4.1 across c and 2.7 along c). The plasmon is given for light polarised across c, where the crystal conducts best. That polarisation's ε₁ first rises through zero at 0.78 eV, but with an ε₂ of 31 that is too damped to count as a plasmon. The lowest zero that is sharp, or has little loss, is the plasmon at 16.43 eV.", "For light polarised across c, the ε₂ of the transitions between bands is already over 1 at 0.3 eV, the lowest energy that is looked at, so no onset is given. A clear window, in which it stays under 1 just above the plasmon, is looked for only where the plasmon lies under 5 eV.", "At 633 nm, by axis, ε is −3.4 + 19i across c and 8.6 + 15i along c. Depending on the polarisation, it reflects 57% across c and 43% along c, a contrast of 14 points.", "The absorption of a small sphere of it in water has no strong, clear peak between 0.5 and 5 eV, but rises to 50 μm² per μm³ by 5 eV. The sphere's plasmon needs ε₁ near −3.5 and a small ε₂.", "From 1.63 eV to 2.57 eV, ε₁ is negative for one polarisation and positive for another, and that is the widest of several such stretches. But to count as hyperbolic it has to be larger in size than ε₂ in both, and no such range is 0.05 eV wide. Within that stretch it comes nearest at 1.84 eV, where ε is −4.4 + 22i across c and 7.8 + 15i along c."]}, "run_times": {"this_property": ["r²SCAN single point with independent-particle optics (8 atoms, 507 k-points, 100 bands, k·p interpolation between the k-points): 72 s on 4 vCPUs (Intel Xeon)."]}}